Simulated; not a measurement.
{"formula": "Sr2CrWO6", "space_group": "I4/mmm", "property": "altermagnetism and spin splitting", "method": {"name": "r²SCAN+U (U = 1 eV on Cr and 3 eV on W)", "program": "dft", "known_error": "Its classing of a given order agreed with a second analysis for all 137 antiferromagnets in our tests, so it is as sure as the calculated order and structure."}, "notes": ["The values leave out spin–orbit coupling.", "The remaining notes are on the crystal's structure and ground state.", "The gap in r²SCAN+U may be too narrow, but a U on Mo or W can also open a gap in a crystal that is really a metal.", "The magnetic orders were compared without spin–orbit coupling, which is strong on W, and can change which is lowest.", "r²SCAN+U can choose the wrong magnetic order, or give one to a crystal that really has none."], "caution": "The crystal's structure or ground state is in some doubt; see the notes after the results.", "structure": {"cell": {"a": 5.614, "c": 7.72}, "sites": [["Sr", "4d", 0, 0.5, 0.25], ["Cr", "2a", 0, 0, 0], ["W", "2b", 0, 0, 0.5], ["O", "4e", 0, 0, 0.2539], ["O", "8h", 0.2483, 0.2483, 0]], "relaxed_in": "r²SCAN+U (U = 1 eV on Cr and 3 eV on W)", "starting_structure": "a calculated one from the Materials Project"}, "values": {"is_altermagnet": false, "largest_spin_moment_within_a_sphere_μB": 2.32}, "ground_state": {"method": "r²SCAN+U", "program": "dft", "energy_above_hull_meV_per_atom": 18, "magnetic_order": "antiferromagnetic"}, "notes_on_the_results": {"notes": ["In the calculated order, spins are parallel out to 3.86 Å, and opposed in all of the Cr–W pairs at 3.97 Å and in all of the Cr–Cr pairs at 5.54 Å. The real crystal's pattern can be another.", "It isn't an altermagnet, since a translation takes one spin's atoms to the other's, which makes the two spins' bands the same at every k-point. None of the orders that were searched is one.", "The remaining notes are on the crystal's structure and ground state.", "The lowest calculated mixture of competing phases rests on the fitted energy of W, with which that metal's compounds are usually off by 0.1 eV for each of its atoms, and seldom by over 0.3. Alloys and other metal-rich compounds of W are left out in r²SCAN+U, and one of them might lower the mixture."]}}